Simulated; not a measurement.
{"property": "adsorption energy", "adsorbate": "OH", "adsorbate_name": "hydroxyl radical", "adsorbate_formula": "HO", "surface": "bare ZrN(100)", "series": ["Adsorption of OHx on bare ZrN(100), changing the number of H", "Adsorption of the radicals CH3, NH2, OH and F on bare ZrN(100), changing the element", "Adsorption of OH on the bare (100) faces of cubic nitrides and carbides, changing the compound"], "definition": "The energy of the slab with one adsorbate, less those of the relaxed clean slab and the free adsorbate, so that a negative one means binding. It has no zero-point, thermal or spin–orbit term.", "method": "Plane-wave PAW DFT, with a dipole correction and Gaussian smearing of 0.2 eV, extrapolated to none. r²SCAN+rVV10 relaxed the slabs at a cutoff of 570 eV with a shifted 2×2 mesh, and their energies are single points with a Γ-centred 3×3 mesh. rev-vdW-DF2, vdW-DF2 and RPBE each relaxed the lowest structure and its references again, with no search of its own (so a looser form may be lower in it) and with the slab scaled to its own lattice, at 510 eV (570 for vdW-DF2). The free adsorbate is in a box, at Γ with 0.01 eV of smearing. The DFT code's cutoffs are the middle of a smooth edge, and its single points have its search for lower electronic states. The slab's runs have no spin, and that with the adsorbate was tested for a magnetic state.", "slab": "The slab was cut from the bulk crystal, with 4 atomic layers. The lowest 2 are held at the bulk's places. Its cell has 52 Zr and 52 N, and one adsorbate on one side, which is 0.73 per nm².", "search": "The learned potential PET-MAD with D3 and another learned potential proposed poses from 208 starts and 24 further moves. DFT took a few steps in 6 trials, and went on to relax 4. The search was for the whole molecule, and didn't look for its reactions, whose products may lie much lower. Starts were put in contact, so a barrier may lie between the gas and a structure here.", "known_errors": "Against 5 measured energies of small molecules on RuO₂, IrO₂ and TiN, r²SCAN+rVV10 failed our check. It missed them by 0.47 eV on average (41% of their mean), mostly binding too strongly. The other methods' errors in the energies were 31% in rev-vdW-DF2, 17% in vdW-DF2 and 36% in RPBE. Against the RPA on its own structures, on Cu, Ru, Mo and TiN, r²SCAN+rVV10 bound molecules more strongly by 0.42 eV on average (44%, in 38 cases), and atoms and radicals by 0.45 eV (12%, in 17). rev-vdW-DF2 did so by 21% and 13%. In 70 random cases, two searches that were at least as thorough as this one differed by over 0.05 eV in five (by up to 1.2 eV, or about 50%), and in a sixth only one of them found a minimum with the molecule whole. So a lower structure is missed in a few per cent or more. In 25 cases, 1.3 to 2 times the area moved the energy by 0.02 eV on average (1%), and 0.19 at most. On ten metallic faces two more held layers moved CO's and O's energies by 0.06 eV on average (2%), and by 0.13 at most.", "doubts": ["Some of these results are doubtful; see the notes after them."], "adsorption_energy_eV": {"r²SCAN+rVV10": -4.66, "rev-vdW-DF2": -4.59, "vdW-DF2": -4.6, "RPBE": -4.19}, "agreement": "The 4 functionals agree on the sign. They span 0.47 eV, or 10% of r²SCAN+rVV10's value.", "in_r²SCAN+rVV10": {"geometry": {"about": "A bond here is a distance within 0.4 Å of the sum of two covalent radii, or 0.3 Å with H.", "binding": "Its O is bonded to 1 Zr of the surface.", "bonds_to_the_surface": {"adsorbate O to surface Zr (which had 5 N among its neighbours)": {"ang": [1.99], "bond_index_ICOBI": [0.91]}}, "height_of_its_lowest_O_over_the_outermost_N_and_Zr_ang": 2.24, "its_most_changed_bonds_free_and_adsorbed_ang": {"O–H": [[0.973, 0.955]]}, "largest_move_in_the_slab_but_for_H_ang": {"Zr": 0.32}, "shortest_distance_to_its_periodic_images_ang": 11.12}, "parts_of_the_energy_eV": {"straining_the_slab": 0.58, "straining_the_adsorbate": 0.01, "joining_the_two_in_those_shapes": -5.25}, "rVV10's_term_within_the_whole_eV": -0.06, "bader_charges_e": {"net_on_the_adsorbate's_atoms": -0.71, "at_its_closest_bonds_before_and_after": {"adsorbate O": [-0.56, -1.28], "surface Zr (which had 5 N among its neighbours)": [1.99, 2.32]}}, "dipole_of_the_free_adsorbate_debye": 1.64, "work_function_clean_and_covered_eV": [2.3, 2.4], "d_band_centre_of_the_clean_site_from_the_fermi_level_eV": {"Zr": 1.4}, "moments_muB": {"free_adsorbate": 1.0, "clean_slab": 0.0, "slab_with_the_adsorbate": 0.0, "of_which_on_the_adsorbate_by_hirshfeld": 0.0}, "vibrations": {"about": "Harmonic and unscaled. The slab is fixed but for atoms bonded to the adsorbate (unless 6.5 or more times as heavy as their partner), so some modes are partly the slab's. The zero-point change is with all of it fixed. The adsorbed list has only modes with over 12% of their kinetic energy on the adsorbate. Modes against the surface are rough, and those under 100 cm⁻¹ aren't listed.", "free_per_cm": [3716], "adsorbed_per_cm": [3921, 577, 237, 186, 180, 142, 131, 118, 103], "change_of_zero_point_energy_on_adsorption_eV": 0.08}, "other_relaxed_structures": [{"binding": "Its O is bonded to 2 Zr of the surface.", "closest_bonds": ["adsorbate O to surface Zr (which had 5 N among its neighbours), 2.32 Å", "adsorbate O to surface Zr (which had 5 N among its neighbours), 2.32 Å"], "energy_from_the_same_zero_eV": -4.37}], "structure": {"about": "In Å, from the slab's nearest atom, with z along the outward normal.", "cell_ang": [[11.67, 0.0, 0.0], [0.0, 11.67, 0.0], [0.0, 0.0, 24.0]], "adsorbate": ["O 0.02 0.00 1.99", "H -0.55 -0.10 2.75"], "nearest_atoms_of_the_slab": ["Zr 0.00 0.00 0.00", "N 2.24 0.45 -0.23", "N 0.45 -2.25 -0.24", "N -2.25 -0.45 -0.22", "N -0.45 2.25 -0.24", "Zr 2.70 -1.80 -0.32", "Zr 1.80 2.70 -0.32", "Zr -1.80 -2.70 -0.32", "Zr -2.70 1.80 -0.32", "N 0.00 0.00 -2.44"]}}, "as_the_other_functionals_relaxed_it": {"rev-vdW-DF2": {"lattice_longer_by_percent": 0.0, "bond_from_its_O_to_Zr_ang": 1.99}, "vdW-DF2": {"lattice_longer_by_percent": 2.4, "bond_from_its_O_to_Zr_ang": 2.01}, "RPBE": {"lattice_longer_by_percent": 0.9, "bond_from_its_O_to_Zr_ang": 2.03}}, "orbital_levels_from_the_vacuum_eV": {"about": "An empty level within 1.2 eV of the vacuum is left out.", "r²SCAN+rVV10": {"free_adsorbate": {"highest_filled": -7.69, "lowest_empty": -5.34}}}, "notes_on_the_results": {"doubts": ["In r²SCAN+rVV10, the DFT code gave the warning density_in_vacuum for the slab with the adsorbate.", "In rev-vdW-DF2, the DFT code gave the warning density_in_vacuum for the slab with the adsorbate.", "In vdW-DF2, the DFT code gave the warning density_in_vacuum for the slab with the adsorbate.", "In RPBE, the DFT code gave the warning density_in_vacuum for the slab with the adsorbate."]}, "runs_below": "They are those on the slab with its adsorbate, and any that ran out of memory. The references' had like inputs, and are left out with their warnings. The first steps were stopped after six on purpose, which the DFT code can call a failure.", "run_times": ["relaxations with a learned potential, and not DFT (106 atoms): 13 s on one shared H100.", "search for poses with the learned potential PET-MAD-S 1.6.0 and D3 (106 atoms): 314 s on 16 vCPUs (Intel Xeon).", "r²SCAN+rVV10 first steps from several poses in the DFT code, 2 runs (106 atoms): 1,040 to 1,752 s each on 8 vCPUs (Intel Xeon).", "r²SCAN+rVV10 relaxation, 2 runs (106 atoms): 174 to 249 s each on 8 vCPUs (AMD EPYC).", "r²SCAN+rVV10 forces at displaced structures, for vibrations, in the DFT code (106 atoms): 1,592 s on 8 vCPUs (AMD EPYC).", "r²SCAN+rVV10 single point, 2 runs (106 atoms): 188 to 1,224 s each on 16 vCPUs (AMD EPYC, Intel Xeon).", "rev-vdW-DF2 relaxation (106 atoms): 432 s on 8 vCPUs (Intel Xeon).", "rev-vdW-DF2 single point (106 atoms): 108 s on 16 vCPUs (AMD EPYC).", "vdW-DF2 relaxation (106 atoms): 245 s on 8 vCPUs (AMD EPYC).", "vdW-DF2 single point (106 atoms): 127 s on 16 vCPUs (AMD EPYC).", "RPBE relaxation (106 atoms): 279 s on 8 vCPUs (Intel Xeon).", "RPBE single point (106 atoms): 58 s on 16 vCPUs (AMD EPYC)."]}